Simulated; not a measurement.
{"formula": "C8H20Cl4N2Pb", "space_group": "P2_1/c", "property": "point defect", "of": {"defect": "O on Cl's site", "site": ["Cl", "4e", 0.2253, 0.0748, 0.1506]}, "method": {"name": "HSE06 supercell at one k-point, with the atoms held where r²SCAN+rVV10 left them after a search in PBEsol, and corrected for its size", "program": "VASP 6.6.1, with our DFT code for the band gap and the permittivities, and pydefect 0.10.1 for the correction", "known_error": "Only two deep acceptors' levels were checked, which were 0.06 and 0.13 eV deeper than measured; it binds localised holes less deeply than our study in r²SCAN, by up to 2 eV in the widest gaps."}, "notes": ["Only the nearest neighbours are listed, so longer bonds may be left out.", "In such a compound of Pb, HSE06's gap may be too wide as well as too narrow, and the levels' depths err with it.", "The remaining notes are on the crystal's structure and ground state.", "Without spin–orbit coupling, the gap in r²SCAN+rVV10 of a halide of Tl or Pb is typically about 10% too narrow.", "With spin–orbit coupling a gap in r²SCAN+rVV10 is usually too narrow, so it needn't be nearer the real one than the gap without."], "caution": "Some of these results are doubtful; see the notes after them.", "structure": {"cell": {"a": 12.918, "b": 7.61, "c": 8.031, "beta": 107.19}, "sites": [["N", "4e", 0.1915, 0.0264, 0.5289], ["H", "4e", 0.1252, 0.5235, 0.059], ["H", "4e", 0.178, 0.0255, 0.3956], ["H", "4e", 0.2014, 0.157, 0.5683], ["H", "4e", 0.2682, 0.7165, 0.0946], ["H", "4e", 0.3298, 0.618, 0.4059], ["H", "4e", 0.3404, 0.1006, 0.8361], ["H", "4e", 0.3945, 0.1088, 0.5394], ["H", "4e", 0.4118, 0.6057, 0.9652], ["H", "4e", 0.481, 0.7075, 0.2789], ["H", "4e", 0.4739, 0.5117, 0.6758], ["Pb", "2a", 0, 0, 0], ["C", "4e", 0.2898, 0.5778, 0.1153], ["C", "4e", 0.3492, 0.5379, 0.307], ["C", "4e", 0.3933, 0.5314, 0.0687], ["C", "4e", 0.4562, 0.57, 0.2614], ["Cl", "4e", 0.0433, 0.6917, 0.2179], ["Cl", "4e", 0.2253, 0.0748, 0.1506]], "relaxed_in": "r²SCAN+rVV10", "starting_structure": "a measured one from the Crystallography Open Database"}, "values": {"host_band_gap_eV": 3.9, "stable_charges": [0, -1], "further_charges_may_be_stable": true, "transition_levels": [{"charges": "0/-1", "above_valence_band_eV": null, "below_conduction_band_eV": null}]}, "ground_state": {"method": "r²SCAN+rVV10", "program": "our DFT code", "energy_above_hull_meV_per_atom": 116, "magnetic_order": "none"}, "notes_on_the_results": {"notes": ["By its imaginary polar vibration the perfect crystal would distort at 0 K, and these numbers are for the undistorted form.", "Charges from +1 to −1 were calculated, in a supercell of 140 atoms whose images lie 11.1 Å apart. There, at one mean-value k-point, away from Γ, VASP relaxed eleven defect structures with PBEsol, and then, with r²SCAN+rVV10, the best at each charge that the defect held. A relaxation stops, often at its first step in the second functional, once it is predicted to gain under 4 meV more in the first or 8 meV in the second, and that gain is counted. One that runs out of steps may have up to 50 meV left. The size correction (after Kumagai and Oba) uses a static permittivity taken as 4.4 to 8.5 by axis. In our DFT code's perturbation theory with r²SCAN a polar vibration is imaginary, at 24i cm⁻¹, so the crystal has no static permittivity of its own, and that vibration is taken as real and very soft. Of two sites it is on the one that is lowest at a charge of −1, by 0.21 eV in PBEsol. Its other charges were started only there, and on another site its levels may differ.", "VASP then ran HSE06 on two of the defect's structures and on the perfect cell, with the atoms held. Those are the states that were stable in r²SCAN or might become so, and the hybrid hasn't tested any other charge. The valence-band top is the perfect cell's highest level, moved by r²SCAN's step from its k-point to the true top, and the gap of 3.9 eV is HSE06's by our DFT code. These values leave out spin–orbit coupling, which narrows the ground state's gap by 0.84 eV.", "As the Fermi level rises through the gap, the defect's charge goes from 0 to −1. (0/−1) isn't settled: at a charge of 0, the study in r²SCAN, with self-interaction taken out, traps its hole, and the hybrid binds it less than that study does, and by under 0.6 eV if at all, on a structure from that study. It isn't known whether the defect can turn positive.", "Counting from the valence-band top, the study from r²SCAN+rVV10's energies, in the same gap, has (0/−1) at 1.00 eV. That study's energy at a charge of 0 isn't plain r²SCAN's, whose self-interaction tends to spread a carrier. The trapped hole's energy is taken from its orbital, as calculated in the same structure without that carrier.", "At a charge of −1, it has 2 H at 1.03 Å, where Cl had 2 H at 2.14 to 2.26 Å, and lies 0.5 Å off the site, and 2 H atoms have moved 1.0 to 1.2 Å towards the defect's site.", "With self-interaction taken out, the study in r²SCAN traps a hole 1.00 eV from the valence-band top, at a charge of 0. Methods can differ by half an eV or more on such a carrier, even on one structure.", "At a charge of −1 at least one starting structure didn't settle, or rearranged the whole cell, and is left out.", "These further numbers aren't settled. A state at a charge of 0 isn't counted, since a carrier is bound less than in r²SCAN with its self-interaction taken out. If it is counted, then by HSE06's own states, at 0 and −1, (0/−1) lies 0.26 eV above the valence-band top.", "No starting structure put a second hole into the first one's distortion, so a state with two may lie lower than any here, which would deepen its level or add one."]}, "run_times": {"this_property": ["Our DFT code, r²SCAN single point, 2 runs (70 atoms): 8 s (12 k-points) and 20 s (60 k-points) on 16 vCPUs (AMD EPYC).", "Our DFT code, r²SCAN single point with band energies, 2 runs (70 atoms, 12 k-points): 11 s (bands at 10 k-points) and 22 s (bands at 44 k-points) on 16 vCPUs (AMD EPYC).", "Our DFT code, HSE06 single point with band energies (70 atoms, 12 k-points, bands at 1 k-point): 2.5 min on 32 vCPUs (AMD EPYC).", "Our DFT code, r²SCAN single point with band energies (70 atoms, 24 k-points, bands at 4 k-points): 26 s on 16 vCPUs (Intel Xeon).", "Our DFT code, r²SCAN DFPT Γ-point phonons, permittivity and Born charges with their ground state (70 atoms, 12 k-points, further k-points of its own for the field's response): 2.1 min on 16 vCPUs (AMD EPYC).", "pydefect, finite-size charge corrections, 20 runs: 2 to 9 s each on 4 vCPUs, summing to 69 s.", "Its runs, timed or not, include those on the perfect crystal, and the semilocal search for the defect's structures."]}}